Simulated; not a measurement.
{"series": "The ions of IrF₄₋ₙClₙ, in the gas", "what_changes": "the number of F ligands that Cl replaces, n", "about": "These values are gathered from the members' own records, and the series may have further members that aren't given here. A pair of members is compared in the methods that have both. The methods disagree on it if two put it in opposite orders, each by more than any stated margin, and it's otherwise too close to tell if one is within that margin. Signs are counted likewise. A percentage is null where the mean size is within the margin. Agreement between methods doesn't show that they're right.", "quantities": [{"quantity": "the vertical ionisation energy, in eV", "methods_and_checks": ["Single points in PySCF, in a triple-zeta basis with diffuse functions (quadruple zeta for CCSD(T)), on ωB97X-D3(BJ) structures, with a shared spin–orbit shift and, unless the value is vertical, zero-point energy. A member may never have been made. The check that follows covers only the members that are marked as within it. On 24 measured vertical ionisation energies of transition metals' compounds (d⁰ and d¹⁰ halides and oxides, metallocenes and two carbonyls), ωB97M-V is off by a mean of 0.22 eV (2.3%), which passes the limit of 5% that was set beforehand, as do its trends."], "members": [{"member": "IrF4", "ωB97M-V": 12.65, "PBE0-D3(BJ)": 12.33, "r²SCAN-D4": 12.05, "B2GP-PLYP-D3(BJ)": 12.35, "CCSD(T)": 12.54}, {"member": "IrF3Cl", "ωB97M-V": 12.01, "PBE0-D3(BJ)": 11.69, "r²SCAN-D4": 11.47, "B2GP-PLYP-D3(BJ)": 11.98, "CCSD(T)": 11.91}, {"member": "IrF2Cl2", "note": "In ωB97M-V, IrF2Cl2⁺ at the neutral's structure is a mixture of spins (⟨S²⟩ is 2.58, against 2.00 for a pure triplet), and no energy is corrected for that. In r²SCAN-D4, IrF2Cl2⁺ at the neutral's structure slid away from the electronic state that it started in.", "ωB97M-V": 11.43, "PBE0-D3(BJ)": 11.25, "r²SCAN-D4": 10.76, "B2GP-PLYP-D3(BJ)": 11.55, "CCSD(T)": 11.36}, {"member": "IrFCl3", "note": "The spin–orbit shift, which is only rough for a transition metal's ions, is 0.32 eV for this value. In ωB97M-V, IrFCl3⁺ at the neutral's structure is a mixture of spins (⟨S²⟩ is 2.50, against 2.00 for a pure triplet), and no energy is corrected for that. Its own record has more doubts.", "ωB97M-V": 10.95, "PBE0-D3(BJ)": 10.68, "r²SCAN-D4": 10.3, "B2GP-PLYP-D3(BJ)": 10.95, "CCSD(T)": 10.8}, {"member": "IrCl4", "ωB97M-V": 11.04, "PBE0-D3(BJ)": 10.59, "r²SCAN-D4": 10.33, "B2GP-PLYP-D3(BJ)": 10.82, "CCSD(T)": 10.84}], "agreement": {"margin": 0.05, "all methods": {"on_each_member's_sign": {"agree": 5, "disagree": 0}, "on_each_pair's_order": {"agree": 9, "disagree": 1}}, "PBE0-D3(BJ) against ωB97M-V": {"on_each_member's_sign": {"agree": 5, "disagree": 0}, "on_each_pair's_order": {"agree": 9, "disagree": 1}, "mean_difference": -0.308, "mean_absolute_difference_as_percent_of_the_mean_size": 2.7, "mean_absolute_difference_in_changes_between_members_as_percent_of_their_mean_size": 13.5}, "r²SCAN-D4 against ωB97M-V": {"on_each_member's_sign": {"agree": 5, "disagree": 0}, "on_each_pair's_order": {"agree": 9, "disagree": 0, "too_close_to_tell": 1}, "mean_difference": -0.634, "mean_absolute_difference_as_percent_of_the_mean_size": 5.5, "mean_absolute_difference_in_changes_between_members_as_percent_of_their_mean_size": 9.4}, "B2GP-PLYP-D3(BJ) against ωB97M-V": {"on_each_member's_sign": {"agree": 5, "disagree": 0}, "on_each_pair's_order": {"agree": 9, "disagree": 1}, "mean_difference": -0.086, "mean_absolute_difference_as_percent_of_the_mean_size": 1.2, "mean_absolute_difference_in_changes_between_members_as_percent_of_their_mean_size": 24.3}, "CCSD(T) against ωB97M-V": {"on_each_member's_sign": {"agree": 5, "disagree": 0}, "on_each_pair's_order": {"agree": 9, "disagree": 0, "too_close_to_tell": 1}, "mean_difference": -0.126, "mean_absolute_difference_as_percent_of_the_mean_size": 1.1, "mean_absolute_difference_in_changes_between_members_as_percent_of_their_mean_size": 7.1}}}, {"quantity": "the adiabatic ionisation energy, in eV", "methods_and_checks": ["Single points in PySCF, in a triple-zeta basis with diffuse functions (quadruple zeta for CCSD(T)), on ωB97X-D3(BJ) structures, with a shared spin–orbit shift and, unless the value is vertical, zero-point energy. A member may never have been made. Each ion has the lowest form that any start reached. Other isomers weren't searched for, and may lie lower. The check that follows covers only the members that are marked as within it. On 23 measured adiabatic ionisation energies of transition metals' compounds (small oxides, carbonyls, Cp compounds and three monofluorides), ωB97M-V is off by a mean of 0.22 eV (2.9%), which passes the limit of 5% that was set beforehand, as do its trends."], "members": [{"member": "IrF4", "note": "CCSD(T) is unsure, since its triples move it by 0.69 eV for this value. The quintet of IrF4⁺ lies too close to its triplet to be sure of its spin. Its own record has more doubts.", "ωB97M-V": 12.26, "PBE0-D3(BJ)": 12.02, "r²SCAN-D4": 11.61, "B2GP-PLYP-D3(BJ)": 11.9, "CCSD(T)": 12.15}, {"member": "IrF3Cl", "note": "The methods disagree on the spin of IrF3Cl⁺: the triplet is lower in PBE0-D3(BJ) and r²SCAN-D4, by up to 0.15 eV. The relaxed IrF3Cl⁺ is taken as the singlet in every method. The methods disagree on the spin of IrF3Cl⁺: the quintet is lower in r²SCAN-D4, by up to 0.14 eV. The relaxed IrF3Cl⁺ is taken as the singlet in every method.", "ωB97M-V": 11.44, "PBE0-D3(BJ)": 11.41, "r²SCAN-D4": 11.36, "B2GP-PLYP-D3(BJ)": 11.33, "CCSD(T)": 11.45}, {"member": "IrF2Cl2", "note": "The methods disagree on the spin of IrF2Cl2⁺: the triplet is lower in PBE0-D3(BJ) and r²SCAN-D4, by up to 0.06 eV. The relaxed IrF2Cl2⁺ is taken as the singlet in every method.", "ωB97M-V": 10.71, "PBE0-D3(BJ)": 10.65, "r²SCAN-D4": 10.59, "B2GP-PLYP-D3(BJ)": 10.52, "CCSD(T)": 10.68}, {"member": "IrFCl3", "ωB97M-V": 10.03, "PBE0-D3(BJ)": 9.96, "r²SCAN-D4": 9.9, "B2GP-PLYP-D3(BJ)": 9.79, "CCSD(T)": 9.99}, {"member": "IrCl4", "ωB97M-V": 9.42, "PBE0-D3(BJ)": 9.33, "r²SCAN-D4": 9.23, "B2GP-PLYP-D3(BJ)": 9.13, "CCSD(T)": 9.37}], "agreement": {"margin": 0.05, "all methods": {"on_each_member's_sign": {"agree": 5, "disagree": 0}, "on_each_pair's_order": {"agree": 10, "disagree": 0}}, "PBE0-D3(BJ) against ωB97M-V": {"on_each_member's_sign": {"agree": 5, "disagree": 0}, "on_each_pair's_order": {"agree": 10, "disagree": 0}, "mean_difference": -0.098, "mean_absolute_difference_as_percent_of_the_mean_size": 0.9, "mean_absolute_difference_in_changes_between_members_as_percent_of_their_mean_size": 6.3}, "r²SCAN-D4 against ωB97M-V": {"on_each_member's_sign": {"agree": 5, "disagree": 0}, "on_each_pair's_order": {"agree": 10, "disagree": 0}, "mean_difference": -0.234, "mean_absolute_difference_as_percent_of_the_mean_size": 2.2, "mean_absolute_difference_in_changes_between_members_as_percent_of_their_mean_size": 17.1}, "B2GP-PLYP-D3(BJ) against ωB97M-V": {"on_each_member's_sign": {"agree": 5, "disagree": 0}, "on_each_pair's_order": {"agree": 10, "disagree": 0}, "mean_difference": -0.238, "mean_absolute_difference_as_percent_of_the_mean_size": 2.2, "mean_absolute_difference_in_changes_between_members_as_percent_of_their_mean_size": 8.5}, "CCSD(T) against ωB97M-V": {"on_each_member's_sign": {"agree": 5, "disagree": 0}, "on_each_pair's_order": {"agree": 10, "disagree": 0}, "mean_difference": -0.044, "mean_absolute_difference_as_percent_of_the_mean_size": 0.4, "mean_absolute_difference_in_changes_between_members_as_percent_of_their_mean_size": 3.7}}}, {"quantity": "the adiabatic electron affinity, in eV", "methods_and_checks": ["Single points in PySCF, in a triple-zeta basis with diffuse functions (quadruple zeta for CCSD(T)), on ωB97X-D3(BJ) structures, with a shared spin–orbit shift and, unless the value is vertical, zero-point energy. A member may never have been made. Each ion has the lowest form that any start reached. Other isomers weren't searched for, and may lie lower. The check that follows covers only the members that are marked as within it. On 36 measured adiabatic electron affinities of transition metals' compounds (mostly oxides and carbonyls, with only two halides), ωB97M-V is off by a mean of 0.20 eV (9.8%), which passes the limit of 12% that was set beforehand, as do its trends."], "members": [{"member": "IrF4", "ωB97M-V": 4.32, "PBE0-D3(BJ)": 4.08, "r²SCAN-D4": 3.83, "B2GP-PLYP-D3(BJ)": 4.22, "CCSD(T)": 4.31}, {"member": "IrF3Cl", "ωB97M-V": 4.47, "PBE0-D3(BJ)": 4.2, "r²SCAN-D4": 3.91, "B2GP-PLYP-D3(BJ)": 4.35, "CCSD(T)": 4.45}, {"member": "IrF2Cl2", "ωB97M-V": 4.64, "PBE0-D3(BJ)": 4.32, "r²SCAN-D4": 4.04, "B2GP-PLYP-D3(BJ)": 4.45, "CCSD(T)": 4.58}, {"member": "IrFCl3", "ωB97M-V": 4.7, "PBE0-D3(BJ)": 4.3, "r²SCAN-D4": 4.02, "B2GP-PLYP-D3(BJ)": 4.39, "CCSD(T)": 4.54}, {"member": "IrCl4", "ωB97M-V": 4.83, "PBE0-D3(BJ)": 4.41, "r²SCAN-D4": 4.14, "B2GP-PLYP-D3(BJ)": 4.48, "CCSD(T)": 4.65}], "agreement": {"margin": 0.05, "all methods": {"on_each_member's_sign": {"agree": 5, "disagree": 0}, "on_each_pair's_order": {"agree": 7, "disagree": 1, "too_close_to_tell": 2}}, "PBE0-D3(BJ) against ωB97M-V": {"on_each_member's_sign": {"agree": 5, "disagree": 0}, "on_each_pair's_order": {"agree": 9, "disagree": 0, "too_close_to_tell": 1}, "mean_difference": -0.33, "mean_absolute_difference_as_percent_of_the_mean_size": 7.2, "mean_absolute_difference_in_changes_between_members_as_percent_of_their_mean_size": 39.2}, "r²SCAN-D4 against ωB97M-V": {"on_each_member's_sign": {"agree": 5, "disagree": 0}, "on_each_pair's_order": {"agree": 9, "disagree": 0, "too_close_to_tell": 1}, "mean_difference": -0.604, "mean_absolute_difference_as_percent_of_the_mean_size": 13.2, "mean_absolute_difference_in_changes_between_members_as_percent_of_their_mean_size": 41.6}, "B2GP-PLYP-D3(BJ) against ωB97M-V": {"on_each_member's_sign": {"agree": 5, "disagree": 0}, "on_each_pair's_order": {"agree": 7, "disagree": 1, "too_close_to_tell": 2}, "mean_difference": -0.214, "mean_absolute_difference_as_percent_of_the_mean_size": 4.7, "mean_absolute_difference_in_changes_between_members_as_percent_of_their_mean_size": 55.2}, "CCSD(T) against ωB97M-V": {"on_each_member's_sign": {"agree": 5, "disagree": 0}, "on_each_pair's_order": {"agree": 9, "disagree": 0, "too_close_to_tell": 1}, "mean_difference": -0.086, "mean_absolute_difference_as_percent_of_the_mean_size": 1.9, "mean_absolute_difference_in_changes_between_members_as_percent_of_their_mean_size": 38.4}}}, {"quantity": "the peak of the total cross section for ionisation by electrons, in Å²", "methods_and_checks": ["The binary-encounter-Bethe (BEB) model, on PySCF's Hartree–Fock orbitals with its threshold moved to DFT's ionisation energy, or on G₀W₀'s levels from ωB97X-D3(BJ). Both have core potentials beyond Ne. On 1 measured peak cross section of a transition metal's compound, BEB on Hartree–Fock's levels is off by 0.30 Å² (2.0%), but that is too few to judge."], "members": [{"member": "IrF4", "BEB on Hartree–Fock's levels": 7.47, "BEB on G₀W₀'s levels": 9.57}, {"member": "IrF3Cl", "BEB on Hartree–Fock's levels": 9.24, "BEB on G₀W₀'s levels": 11.5}, {"member": "IrF2Cl2", "BEB on Hartree–Fock's levels": 11.4, "BEB on G₀W₀'s levels": 14.0}, {"member": "IrFCl3", "BEB on Hartree–Fock's levels": 13.4, "BEB on G₀W₀'s levels": 16.3}, {"member": "IrCl4", "BEB on Hartree–Fock's levels": 15.7, "BEB on G₀W₀'s levels": 19.3}], "agreement": {"BEB on G₀W₀'s levels against BEB on Hartree–Fock's levels": {"on_each_member's_sign": {"agree": 5, "disagree": 0}, "on_each_pair's_order": {"agree": 10, "disagree": 0}, "mean_difference": 2.69, "mean_absolute_difference_as_percent_of_the_mean_size": 23.5, "mean_absolute_difference_in_changes_between_members_as_percent_of_their_mean_size": 17.7}}}, {"quantity": "the mean static electronic polarisability, in Å³", "methods_and_checks": ["ωB97M-V without its VV10 term, in PySCF, with all electrons in x2c-TZVPPall and diffuse functions. The polarisability is the electronic part alone, from the dipole in small static fields. The check that follows covers only the members that are marked as within it. On 16 measured polarisabilities (of hydrides, halides, three metallocenes and OsO4), ωB97M-V is off by a mean of 0.31 Å³ (3.6%), which passes the limit of 6% that was set beforehand, as do its trends."], "members": [{"member": "IrF4", "ωB97M-V": 6.23}, {"member": "IrF3Cl", "ωB97M-V": 8.68}, {"member": "IrF2Cl2", "ωB97M-V": 11.8}, {"member": "IrFCl3", "ωB97M-V": 14.0}, {"member": "IrCl4", "ωB97M-V": 16.8}]}]}